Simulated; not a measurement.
{"step": "CHCNH2* → CHCNH* + H*", "face": "θ-CuAl₂(101)", "about": "Part of a network of reactions for the thermal atomic layer deposition of CuAl2 on itself. The slab was cut from the crystal at rev-vdW-DF2's lattice (a = 6.044, c = 4.870 Å), and is 6.3 Å thick, with its lowest 42% of atoms held and Al and Cu outermost. In rev-vdW-DF2 its surface energy is 20% above that of the lowest face that was tried, (001), at chemical potentials midway between those of the film's equilibria with its two neighbouring solids. In rev-vdW-DF2's tests of this slab with Cl, CO and an adatom, a finer k-mesh than the energies' moved an energy of adsorption by up to 0.03 eV (2.5%), a wider cell (where the site was the same) by 0.01 eV (1.1%), and more held layers by 0.11 eV (10.4%), where the percentages are of those energies' mean size. By rev-vdW-DF2's static energies this ending would take up more Al even at the film's Al-poor limit, so a lone fragment here binds to a face that would probably be partly covered. The film is taken to be this form of the crystal, though it may grow in another, or be amorphous.", "method": "Plane-wave PAW DFT in our DFT code. rev-vdW-DF2 made the structures and vibrations, from starts that learned potentials proposed, and r²SCAN+rVV10, optB88-vdW and RPBE are single points on those structures. optB88-vdW is close kin to rev-vdW-DF2, so their agreement shows little, and RPBE has no dispersion, so it binds large fragments too weakly. A star marks what is adsorbed. Each fragment is alone in its cell on a clean face, where a film that grows is crowded and rough. Energies are electronic, with no zero-point energy unless they say so. The slab is Al48Cu24, with its lowest 30 atoms held, in a cell of 1.41 nm² by 22.5 Å, with a dipole correction. Its k-mesh is 2×2 shifted for structures and 3×3 shifted for energies, which are extrapolated from a Gaussian smearing of 0.2 eV. Each energy had a search for lower electronic states. rev-vdW-DF2's also tested for a magnet, and the other methods have spin only where it found one. Wavenumbers are with the slab held still, so by the reduced mass the stretch of a bond to one of its atoms is too low, by up to about half where that atom is much the lighter. Reactants and products are each at their lowest found, and apart, from runs that aren't among those timed here. Free molecules and solids were relaxed in rev-vdW-DF2 too, in cells and meshes of their own, and each method has one cutoff for them and the slab. Atoms count as bonded within 1.22 times the sum of their covalent radii plus 0.1 Å, and hollows of different stacking aren't told apart.", "search": "The learned potential PET-MAD began 18 scans and 40 guesses with the bonds half made, and refined the lowest, which it also tried at 24 other places. Another learned potential climbed from 32 copies of the lowest tops. DFT tried 3 of the lowest paths, and a lower one may exist. Moves between sites and conformers are taken to be faster than the step. One calculator jumped between all these structures, which is the likely cause of any warning on its trajectory's energy.", "known_errors": ["Against 15 barriers of small molecules on Ru, Rh, Ir and NiAl, derived from measurements (three are those of functionals that match molecular beams, one of them RPBE), the mean absolute error was 0.41 eV (46% of the mean size) in rev-vdW-DF2, 0.50 (55%) in r²SCAN+rVV10, 0.35 (39%) in optB88-vdW and 0.16 (18%) in RPBE. On average rev-vdW-DF2 put the 7 from the gas 0.56 eV (77%) too low, the 5 splittings on the surface 0.29 eV (31%) too low and the 3 recombinations 0.28 eV (22%) too high. In rev-vdW-DF2, 29 differences between them of over 0.2 eV (0.87 on average) were 58% off, and 86% had the right sign. So rev-vdW-DF2 missed our pass mark (0.2 eV and 25%, with differences under 50% off and 85% right in sign). RPBE met it. Trends between faces are barely tested. No measured case had a halogen, a precursor or a large ligand, or was on Mo or a silicide.", "A random 162 steps were searched again on PET-MAD alone, about three times as hard and from another seed. In rev-vdW-DF2 its top was over 0.1 eV lower (about 14% of a typical barrier) in 24, and that much higher in 11. Only 10 of the lower ones were converged saddles that lead to the products, and those were at most 0.5 eV lower.", "As a test of the program alone, VASP made r²SCAN+rVV10 single points on the same structures for 1099 steps of smaller fragments without spin. Its barriers differed from our DFT code's by a mean 0.004 eV (0.6% of their mean size), and by at most 0.03."], "outcome": "The top is a saddle that was converged on DFT's forces, with a negative curvature along its mode. DFT relaxations from its two sides gave the structures before and after it. Those could stop at 0.05 eV/Å, so either may be a shelf and no true minimum.", "top_above_the_reactants_eV": {"rev-vdW-DF2": 1.36, "r²SCAN+rVV10": 1.39, "optB88-vdW": 1.44, "RPBE": 1.58, "range": "0.22 eV, 15% of their mean size (0.08 eV without RPBE)"}, "top_above_the_free_molecule_eV": {"rev-vdW-DF2": -1.16, "r²SCAN+rVV10": -1.36, "optB88-vdW": -1.11, "RPBE": -0.25, "range": "1.11 eV, 114% of their mean size (0.25 eV without RPBE)", "signs": "agree"}, "reaction_energy_eV": {"rev-vdW-DF2": 0.17, "r²SCAN+rVV10": -0.04, "optB88-vdW": 0.21, "RPBE": 0.51, "range": "0.55 eV, 237% of their mean size (0.25 eV without RPBE)", "signs": "differ"}, "rates": {"about": "By transition-state theory, at kT/h over the highest in free energy of the top and the two sides, with no tunnelling, diffusion or count of equivalent paths. Where two fragments meet, a constant is per site, and is to be multiplied by both coverages. The adsorbate's atoms vibrate harmonically on a rigid slab, with imaginary modes and those under 50 cm⁻¹ raised to that, which understates the entropy of what is loosely bound.", "°C": [200, 300, 400], "forward": {"rev-vdW-DF2_zero_point_change_to_the_top_eV": -0.22, "rev-vdW-DF2_prefactor_over_the_top_at_300_°C_per_s": "1.4e+12", "log10_rate_constant_per_s": {"rev-vdW-DF2": [-0.1, 2.1, 3.6], "r²SCAN+rVV10": [-0.4, 1.8, 3.4], "optB88-vdW": [-0.9, 1.4, 3.0], "RPBE": [-2.4, 0.1, 2.0], "range": [2.3, 2.0, 1.6], "range_without_RPBE": [0.8, 0.7, 0.6]}}, "backward": {"rev-vdW-DF2_zero_point_change_to_the_top_eV": -0.06, "rev-vdW-DF2_prefactor_over_the_top_at_300_°C_per_s": "7.7e+12", "log10_rate_constant_per_s": {"rev-vdW-DF2": [0.7, 2.9, 4.4], "r²SCAN+rVV10": [-1.8, 0.8, 2.7], "optB88-vdW": [0.3, 2.6, 4.1], "RPBE": [2.0, 4.0, 5.3], "range": [3.8, 3.2, 2.6], "range_without_RPBE": [2.5, 2.1, 1.7]}}, "from_the_gas": {"about": "Of an ideal gas that is trapped at every collision, and then either leaves or takes this step, on 15 sites a nm².", "collisions_per_site_and_s_at_10_Pa": [13000.0, 11000.0, 11000.0], "log10_chance_per_collision": {"rev-vdW-DF2": [0.0, 0.0, 0.0], "r²SCAN+rVV10": [0.0, 0.0, 0.0], "optB88-vdW": [0.0, 0.0, 0.0], "RPBE": [-1.9, -2.5, -3.0], "range": [1.9, 2.5, 3.0], "range_without_RPBE": [0.0, 0.0, 0.0]}}}, "in_rev-vdW-DF2": {"apart": {"CHCNH2*": "C to 1 Al and 1 Cu; C to 1 Al", "CHCNH*": "C to 2 Al and 1 Cu; C to 2 Al; N to 1 Al and 1 Cu", "H*": "H to 1 Al and 1 Cu"}, "along_the_path": {"before": {"eV_against_the_top_on_the_structures_mesh": -1.08, "parting_N4–H5_Å": 1.03, "bonded": "C to 1 Al and 1 Cu (×2); N to 1 Al"}, "top": {"eV_against_the_top_on_the_structures_mesh": 0.0, "parting_N4–H5_Å": 1.56, "bonded": "C to 1 Al and 1 Cu (×2); N to 1 Al; H to 1 Cu"}, "after": {"eV_against_the_top_on_the_structures_mesh": -1.09, "parting_N4–H5_Å": 3.86, "bonded": "C to 1 Al and 1 Cu (×2); N to 1 Al; H to 1 Al and 1 Cu"}}, "at_the_top": {"bonds_to_the_slab_Å": {"C1–Al(s)": [2.03], "C1–Cu(s)": [2.12], "C3–Al(s)": [2.0], "C3–Cu(s)": [2.14], "N4–Al(s)": [1.97], "H5–Cu(s)": [1.78]}, "own_bonds_Å": {"C1–H2": 1.1, "C1–C3": 1.39, "C3–N4": 1.43, "N4–H6": 1.03}, "bader_charge_e": -1.96, "bader_charges_e": {"C1": -0.76, "H2": 0.03, "C3": -0.35, "N4": -1.29, "H5": 0.04, "H6": 0.36}, "work_function_eV": {"clean": 4.6, "with_it": 4.28}, "d_band_centre_of_the_bonded_atoms_when_clean_eV": -3.3, "largest_move_of_a_slab_atom_Å": 0.81, "wavenumbers_cm-1": "1151i 248 269 352 363 420 482 574 640 791 823 870 936 1076 1192 1346 2955 3323", "structure_Å": "C1 0.00 0.00 1.24; H2 -0.51 -0.23 2.19; C3 0.06 1.31 0.77; N4 -0.53 2.51 1.29; H5 0.53 3.54 0.78; H6 -0.65 2.55 2.31; Cu(s) -1.29 0.16 -0.44; Al(s) 0.65 -1.49 0.03; Al(s) 1.04 1.86 -0.88; Al(s) -1.95 3.00 0.02; Cu(s) 1.85 4.16 -0.23"}}, "notes": ["No barrier was sought between the gas and its adsorbed state."], "notes_on_the_results": {"doubts": ["The top moves an atom of the slab by 0.81 Å, so it doesn't simply lie on the face as that was cut."]}, "run_times": ["a search for a fragment's poses with the learned potential PET-MAD (78 atoms): 412 s on 16 vCPUs (AMD EPYC).", "a search for a step's saddles with the learned potential PET-MAD (78 atoms): 441 s on 16 vCPUs (AMD EPYC).", "rev-vdW-DF2 search for a saddle and its ends in our DFT code, with the learned potential PET-MAD choosing the steps (78 atoms): 826 s on 16 vCPUs (Intel Xeon).", "rev-vdW-DF2 relaxation of a slab in our DFT code (72 atoms): 53 s on 16 vCPUs (Intel Xeon).", "rev-vdW-DF2 single point on a slab in our DFT code, with a search for lower electronic states, 3 runs (72 to 78 atoms): 18 to 276 s each on 16 vCPUs (AMD EPYC, Intel Xeon).", "r²SCAN+rVV10 single point on a slab in our DFT code, with a search for lower electronic states, 2 runs (72 to 78 atoms): 96 to 152 s each on 16 vCPUs (AMD EPYC, Intel Xeon).", "optB88-vdW single point on a slab in our DFT code, with a search for lower electronic states, 2 runs (72 to 78 atoms): 28 to 43 s each on 16 vCPUs (AMD EPYC).", "RPBE single point on a slab in our DFT code, with a search for lower electronic states, 2 runs (72 to 78 atoms): 21 to 28 s each on 16 vCPUs (AMD EPYC).", "searches for saddles and their ends with a learned potential, and not DFT (78 atoms): 14 s on one shared H100.", "rev-vdW-DF2 force constants of an adsorbate by finite differences in our DFT code (78 atoms): 428 s on 16 vCPUs (AMD EPYC)."]}